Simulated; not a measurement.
{"material": "amorphous SiO₂/largely crystalline HfO₂ with an oxide layer of 75% Ca and 25% Sr", "family": "dipole layers between amorphous silica and largely crystalline hafnia", "design": {"dopant": "Sr", "codopant": "Ca", "share": 75}, "added_cations_1e14_per_cm2": {"Ca": 5.44, "Sr": 1.81}, "method": "Learned potentials made this structure. NEP89 quenched the two films, and PET-MAD relaxed them, and then, with every mass set to 25 u, melted the middle of the stack at 5000 K, held it at 3200 K for 4.5 ps, cooled it to 1400 K in 9 ps and then to 100 K, and relaxed it. r²SCAN at 500 eV (PAW, Γ point, dipole correction) then relaxed it for up to 12 steps, towards 0.12 eV/Å. Atoms tagged 0 stayed where the potentials put them, and those tagged 2 moved as one body. The undoped stacks' and crystalline oxides' values were calculated beforehand in the DFT code, with the same PAW files. A threshold shift is the vacuum step of a blank, which is the same stack with a layer of HfO₂, less this stack's.", "check_against_measurements": "This method missed its check: for six elements, differences between mean shifts were 0.32 V off, where 0.25 was allowed and predicting no change gives 0.44. That supports a large change's direction, and not its size. The other quantities are unchecked. No measured shift was compared for Ca. Measured with Sr alone, in other stacks: the most negative of five caps of unknown dose (Kirsch et al., Applied Physics Letters, 2008), whose shifts were 0.25 to 0.6 V in size (Sivasubramani et al., VLSI Symposium 2007).", "limits": "There is no silicon channel, gate metal or fixed charge, and the layer was put at the interface by hand. The potentials have no explicit long-range electrostatics. PET-MAD's energies favour large dipoles more than r²SCAN's do, so it probably exaggerates differences between layers. The slab's free faces can set its gap. The melt's height is fixed by an assumed volume for each oxide, which the added thickness mostly repeats.", "note": "This is one small glass. Its step scatters from glass to glass by 0.6 to 1.2 V, depending on the layer, so only the mean of many is a prediction. A state's shares are as the DFT code divides it among the atoms, and another division would give other shares.", "zero_of_the_shifts": "The blank only adds HfO₂ to HfO₂, which should shift nothing, yet its vacuum step lies 0.26 ± 0.05 V from that of the stack with no layer, for an unknown cause. So the zero of these shifts is unsure by about that much, and those from the blank were mostly more negative than the measured ones.", "threshold_shift_of_all_cells_V": {"mean": -0.994, "standard_error": 0.088, "cells": 128, "mean_from_the_stack_with_no_layer": -0.729}, "r2SCAN": {"vacuum_step_hafnia_less_silica_eV": -0.591, "slab_gap_eV": 4.38, "highest_filled_state_shares": {"O": 0.94, "Si": 0.0, "Hf": 0.04, "Sr": 0.01, "Ca": 0.01}, "lowest_empty_state_shares": {"O": 0.65, "Si": 0.16, "Hf": 0.08, "Sr": 0.02, "Ca": 0.08}, "threshold_shift_V": -1.105, "largest_force_left_eV_per_angstrom": 0.106, "dopants": {"Ca": {"effective_coordination_number": 5.15, "oxygen_bond_angstrom": 2.313, "share_of_its_oxygens_on_Si": 0.36, "share_of_its_oxygens_on_Hf": 0.72}, "Sr": {"effective_coordination_number": 4.08, "oxygen_bond_angstrom": 2.53, "share_of_its_oxygens_on_Si": 0.56, "share_of_its_oxygens_on_Hf": 0.89}}, "Si_O_Si_bridges": 42, "oxygens_on_one_Si": 12, "O_O_bonds": 0}, "structure_from_the_learned_potentials": {"cell_angstrom": [10.5, 10.5, 29.0], "elements": "O O O O O Si Si O O O O O O O Si O O Si O O O Si Si Si Si O O Si O O O Si O Si O O O O O O O Si O O O Si O Si O O Si Si O O Si O Si O O Si Si O O O Si O Si O O Si O Si O O O O Hf Hf O Hf Hf O O O O O O O O Hf O O Hf Hf O Hf O Hf Hf O O O Hf O Hf Hf O Hf O Hf O O O O Hf O Hf Hf O Hf O Hf O Hf O O O O O O O O O O O O O O O Hf Hf Hf O O O O Sr O O Ca O Ca O Ca Ca O Sr Ca Ca O", "tags": "0001000011000001111000010111010011111001001001101011111011010011100111102112122122111112222121222111112112221121221212221112111222121122212121121111111111111111", "positions_angstrom": [[8.595, 2.858, 5.298], [7.49, 2.323, 7.608], [4.572, 2.184, 7.893], [3.311, 4.713, 10.052], [8.938, 7.068, 8.55], [7.246, 3.088, 6.199], [4.482, 1.883, 6.304], [7.182, 4.684, 6.482], [8.194, 3.366, 12.124], [6.106, 1.973, 13.248], [0.291, 10.341, 7.963], [3.583, 8.041, 5.846], [9.866, 8.601, 6.256], [5.073, 6.066, 6.41], [10.054, 2.414, 5.9], [9.976, 5.329, 11.621], [1.884, 5.411, 12.165], [5.11, 1.416, 9.223], [6.084, 2.16, 10.224], [5.875, 2.416, 5.619], [7.478, 7.368, 6.448], [3.532, 6.531, 6.45], [8.811, 2.454, 8.53], [5.768, 8.456, 11.266], [6.568, 6.095, 6.985], [9.013, 3.656, 9.6], [4.499, 8.616, 10.274], [4.712, 1.227, 13.739], [2.935, 6.519, 7.971], [1.998, 2.776, 11.287], [10.207, 0.818, 5.562], [3.209, 9.513, 6.434], [4.14, 2.04, 14.993], [0.188, 9.354, 11.616], [1.384, 10.493, 11.74], [1.281, 1.896, 13.617], [8.94, 1.122, 9.507], [2.65, 5.409, 5.637], [6.499, 6.269, 8.606], [3.719, 0.716, 9.87], [4.184, 0.282, 6.058], [2.167, 3.931, 6.178], [1.096, 5.995, 9.698], [8.343, 9.506, 8.075], [10.048, 2.59, 7.51], [7.667, 6.744, 9.585], [4.962, 10.159, 14.22], [9.527, 10.202, 8.972], [7.681, 5.522, 10.672], [0.786, 3.398, 5.474], [2.829, 4.171, 11.554], [2.054, 1.458, 12.298], [10.026, 9.279, 10.145], [5.611, 10.397, 8.7], [0.789, 6.232, 11.279], [2.064, 4.099, 7.812], [4.158, 9.785, 9.208], [3.622, 1.102, 12.56], [1.741, 9.798, 5.838], [8.809, 4.386, 11.039], [8.673, 8.107, 7.28], [3.147, 9.31, 8.036], [0.719, 7.779, 11.774], [6.427, 9.674, 12.202], [8.092, 5.698, 15.139], [3.262, 2.797, 5.773], [2.335, 5.307, 8.883], [7.086, 7.971, 10.452], [7.395, 6.213, 16.532], [5.824, 8.918, 13.645], [9.523, 9.831, 12.587], [0.245, 10.005, 6.372], [3.913, 2.775, 23.635], [5.028, 2.835, 20.095], [1.9, 6.392, 16.259], [1.472, 2.774, 23.696], [8.918, 1.277, 19.629], [2.621, 4.524, 23.27], [9.121, 8.023, 21.681], [8.162, 8.208, 16.273], [0.032, 6.273, 22.171], [9.162, 9.778, 23.632], [5.009, 6.223, 20.044], [2.673, 5.988, 19.122], [7.047, 2.545, 16.144], [2.009, 8.391, 18.721], [4.516, 4.068, 17.522], [9.161, 2.778, 23.634], [6.72, 2.776, 23.688], [2.62, 1.023, 23.269], [6.401, 1.026, 21.87], [6.579, 8.074, 14.744], [7.867, 4.525, 23.263], [3.952, 4.47, 19.534], [1.471, 9.772, 23.694], [0.034, 2.775, 22.165], [9.124, 1.032, 21.678], [0.837, 2.842, 18.038], [3.482, 2.396, 16.769], [7.969, 3.084, 19.552], [4.72, 8.14, 17.703], [1.781, 3.396, 16.362], [2.62, 8.022, 23.271], [2.01, 1.1, 17.599], [1.114, 6.563, 17.984], [5.282, 6.276, 22.161], [6.396, 4.526, 21.872], [7.868, 8.024, 23.263], [9.047, 4.348, 15.092], [8.228, 0.902, 16.414], [3.873, 1.026, 21.684], [10.4, 6.388, 20.064], [6.72, 6.276, 23.687], [3.914, 9.778, 23.641], [8.891, 7.847, 19.536], [3.872, 8.03, 21.684], [3.794, 7.796, 19.462], [7.87, 1.026, 23.261], [1.149, 1.024, 21.88], [0.036, 9.773, 22.165], [7.857, 6.148, 19.529], [9.117, 4.706, 19.609], [2.505, 3.121, 19.098], [5.283, 2.775, 22.162], [4.906, 9.63, 19.918], [10.439, 4.704, 18.023], [10.441, 2.697, 20.014], [1.147, 4.526, 21.884], [1.473, 6.273, 23.702], [3.916, 6.276, 23.638], [9.855, 9.852, 19.86], [6.721, 9.776, 23.689], [9.875, 7.72, 17.737], [9.78, 1.475, 17.728], [9.118, 4.531, 21.679], [3.869, 4.529, 21.681], [9.162, 6.275, 23.643], [7.378, 0.742, 18.464], [1.149, 8.02, 21.882], [5.831, 9.815, 18.04], [5.282, 9.776, 22.166], [7.56, 3.11, 14.334], [4.734, 1.04, 17.736], [6.398, 8.026, 21.872], [7.486, 8.559, 18.283], [4.027, 4.044, 12.552], [4.928, 6.234, 16.098], [9.056, 6.967, 14.822], [5.165, 7.746, 12.618], [3.374, 1.023, 19.579], [6.826, 5.065, 14.245], [0.048, 0.254, 14.285], [6.895, 9.973, 16.253], [0.578, 9.833, 17.814], [6.282, 2.78, 18.246], [8.714, 1.462, 14.473], [0.919, 4.819, 14.662], [5.889, 3.93, 11.575], [7.814, 0.94, 11.835], [9.52, 9.79, 16.056]]}, "structure_after_r2SCAN": {"cell_angstrom": [10.5, 10.5, 29.0], "elements": "O O O O O Si Si O O O O O O O Si O O Si O O O Si Si Si Si O O Si O O O Si O Si O O O O O O O Si O O O Si O Si O O Si Si O O Si O Si O O Si Si O O O Si O Si O O Si O Si O O O O Hf Hf O Hf Hf O O O O O O O O Hf O O Hf Hf O Hf O Hf Hf O O O Hf O Hf Hf O Hf O Hf O O O O Hf O Hf Hf O Hf O Hf O Hf O O O O O O O O O O O O O O O Hf Hf Hf O O O O Sr O O Ca O Ca O Ca Ca O Sr Ca Ca O", "tags": "0001000011000001111000010111010011111001001001101011111011010011100111102112122122111112222121222111112112221121221212221112111222121122212121121111111111111111", "positions_angstrom": [[8.595, 2.858, 5.298], [7.49, 2.323, 7.608], [4.572, 2.184, 7.893], [3.302, 4.706, 10.049], [8.938, 7.068, 8.55], [7.246, 3.088, 6.199], [4.482, 1.883, 6.304], [7.182, 4.684, 6.482], [8.254, 3.305, 12.122], [6.146, 1.918, 13.293], [0.291, 10.341, 7.963], [3.583, 8.041, 5.846], [9.866, 8.601, 6.256], [5.073, 6.066, 6.41], [10.054, 2.414, 5.9], [9.966, 5.327, 11.608], [1.878, 5.357, 12.151], [5.121, 1.423, 9.223], [6.084, 2.18, 10.219], [5.875, 2.416, 5.619], [7.478, 7.368, 6.448], [3.532, 6.531, 6.45], [8.811, 2.454, 8.53], [5.799, 8.441, 11.28], [6.568, 6.095, 6.985], [9.037, 3.659, 9.586], [4.548, 8.632, 10.27], [4.74, 1.174, 13.758], [2.935, 6.519, 7.971], [2.034, 2.722, 11.268], [10.207, 0.818, 5.562], [3.209, 9.513, 6.434], [4.148, 1.97, 15.016], [0.262, 9.334, 11.59], [1.489, 10.433, 11.628], [1.309, 1.774, 13.57], [8.943, 1.122, 9.502], [2.65, 5.409, 5.637], [6.499, 6.269, 8.606], [3.734, 0.713, 9.859], [4.184, 0.282, 6.058], [2.167, 3.931, 6.178], [1.082, 5.969, 9.685], [8.343, 9.506, 8.075], [10.048, 2.59, 7.51], [7.673, 6.71, 9.59], [4.976, 10.099, 14.226], [9.527, 10.202, 8.972], [7.673, 5.473, 10.662], [0.786, 3.398, 5.474], [2.837, 4.128, 11.542], [2.111, 1.385, 12.255], [10.005, 9.282, 10.157], [5.623, 10.41, 8.676], [0.796, 6.198, 11.271], [2.064, 4.099, 7.812], [4.18, 9.789, 9.198], [3.684, 1.062, 12.546], [1.741, 9.798, 5.838], [8.818, 4.354, 11.04], [8.673, 8.107, 7.28], [3.147, 9.31, 8.036], [0.761, 7.751, 11.737], [6.499, 9.618, 12.241], [8.129, 5.636, 15.132], [3.262, 2.797, 5.773], [2.335, 5.307, 8.883], [7.106, 7.934, 10.468], [7.416, 6.126, 16.527], [5.845, 8.857, 13.665], [9.647, 9.824, 12.614], [0.245, 10.005, 6.372], [3.873, 2.726, 23.693], [5.014, 2.777, 20.137], [1.932, 6.33, 16.33], [1.432, 2.726, 23.753], [8.918, 1.221, 19.684], [2.581, 4.475, 23.328], [9.081, 7.975, 21.739], [8.182, 8.126, 16.333], [-0.007, 6.224, 22.229], [9.122, 9.73, 23.689], [4.991, 6.172, 20.093], [2.665, 5.933, 19.179], [7.105, 2.482, 16.194], [1.997, 8.327, 18.778], [4.516, 3.996, 17.562], [9.121, 2.73, 23.691], [6.68, 2.727, 23.746], [2.58, 0.975, 23.326], [6.361, 0.978, 21.928], [6.594, 8.001, 14.757], [7.827, 4.477, 23.32], [3.947, 4.419, 19.591], [1.432, 9.724, 23.752], [-0.006, 2.727, 22.223], [9.084, 0.983, 21.735], [0.838, 2.784, 18.086], [3.482, 2.328, 16.8], [7.964, 3.02, 19.588], [4.71, 8.076, 17.76], [1.775, 3.31, 16.384], [2.58, 7.974, 23.329], [2.019, 1.042, 17.646], [1.107, 6.499, 18.047], [5.242, 6.228, 22.219], [6.357, 4.478, 21.929], [7.828, 7.976, 23.321], [9.098, 4.29, 15.107], [8.249, 0.807, 16.47], [3.833, 0.978, 21.741], [10.385, 6.337, 20.113], [6.681, 6.228, 23.744], [3.874, 9.73, 23.698], [8.884, 7.784, 19.595], [3.832, 7.981, 21.742], [3.778, 7.744, 19.528], [7.83, 0.978, 23.318], [1.109, 0.976, 21.937], [-0.004, 9.725, 22.222], [7.856, 6.084, 19.567], [9.107, 4.644, 19.662], [2.499, 3.073, 19.14], [5.243, 2.727, 22.22], [4.903, 9.58, 19.962], [10.451, 4.647, 18.075], [10.431, 2.643, 20.06], [1.107, 4.478, 21.942], [1.434, 6.225, 23.759], [3.876, 6.228, 23.695], [9.844, 9.794, 19.92], [6.681, 9.728, 23.747], [9.871, 7.659, 17.785], [9.79, 1.405, 17.777], [9.078, 4.483, 21.736], [3.83, 4.481, 21.739], [9.122, 6.226, 23.7], [7.386, 0.661, 18.508], [1.109, 7.971, 21.94], [5.827, 9.74, 18.089], [5.242, 9.728, 22.223], [7.626, 3.024, 14.4], [4.743, 0.972, 17.756], [6.358, 7.978, 21.93], [7.478, 8.479, 18.326], [4.02, 4.011, 12.559], [4.931, 6.168, 16.207], [9.091, 6.91, 14.849], [5.163, 7.728, 12.611], [3.412, 0.998, 19.63], [6.896, 4.984, 14.209], [0.13, 0.165, 14.377], [6.912, 9.886, 16.298], [0.584, 9.778, 17.895], [6.279, 2.702, 18.288], [8.756, 1.366, 14.502], [0.962, 4.812, 14.727], [5.933, 3.869, 11.694], [7.945, 0.874, 11.953], [9.539, 9.712, 16.114]]}, "run_times": ["melt and quench of 2 cells with the learned potential PET-MAD, 64 runs (160 atoms): 1,913 to 5,039 s each on 4 vCPUs (AMD EPYC, Intel Xeon).", "r²SCAN relaxation, 128 runs (160 atoms): 140 to 830 s each on 16 vCPUs (AMD EPYC, Intel Xeon).", "HSE06 single point, 4 runs (160 atoms): 437 to 638 s each on 16 vCPUs (AMD EPYC)."]}